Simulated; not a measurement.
{"formula": "Y2ScIn3Se6", "space_group": "C2/m", "property": "orbital make-up of the electronic states", "method": {"name": "r²SCAN+rVV10, with Löwdin's projections of the states", "program": "our DFT code", "known_error": "In our tests on 61 crystals, our DFT code and VASP agreed within 0.05 eV on a centre and 1 point on a share nine times in ten, but another choice of orbitals often changes a share by 10 to 60% of itself, and typically moves a centre by 0.1 eV, or by 0.3 for an early metal's d and 0.7 for a metal's p."}, "notes": ["Our DFT code projects the states on free atoms' orbitals, made orthogonal by Löwdin's method, and our own script averages over energy, so counts and shares are approximate.", "A shell's centre is the mean energy of the middle 80% of its filled states, over all its element's atoms, and its marks are the means around their 10% and 90% points. Its count includes its share of the bonds, so a formally empty shell has one too.", "Energies are from the valence-band top, and states are counted down to −17 eV. A shell may have gaps between its marks, so its centre is a mean and needn't be a level. Weight in a distant band can pull a mark far out, and the centre too.", "The shares of the highest filled and the lowest empty state are means over any states that are degenerate with them. Those within 0.3 eV can differ, since a flatter band nearby can outweigh that state.", "The rest of the states lies in shells that aren't named, such as most elements' outer s, or in no orbital, as between the atoms. Most metals' empty p shells aren't projected on, so their neighbours' counts and shares take in part of that weight.", "The d shells of Y and Sc are wide enough to take in part of the neighbours' states, so their weight in the filled states can be too high.", "These states are calculated without spin–orbit coupling, which would split In 5p and Se 4p."], "caution": "The crystal's structure or ground state is in some doubt; see the notes after the results.", "structure": {"cell": {"a": 7, "b": 12.108, "c": 7.991, "beta": 106.92}, "sites": [["Y", "4g", 0, 0.3336, 0], ["Sc", "2a", 0, 0, 0], ["In", "2d", 0, 0.5, 0.5], ["In", "4h", 0, 0.1699, 0.5], ["Se", "4i", 0.251, 0, 0.7898], ["Se", "8j", 0.2286, 0.1601, 0.2053]], "relaxed_in": "r²SCAN+rVV10", "starting_structure": "a calculated one from the Alexandria database"}, "values": {"filled_shells": {"Y 4d": {"electrons_per_atom": 1.8, "centre_eV": null, "lower_mark_eV": null, "upper_mark_eV": -1.9}, "Sc 3d": {"electrons_per_atom": 1.6, "centre_eV": null, "lower_mark_eV": null, "upper_mark_eV": -1.7}, "In 5s": {"electrons_per_atom": 1.8, "centre_eV": -3.93, "lower_mark_eV": -6.3, "upper_mark_eV": -1.4}, "In 5p": {"electrons_per_atom": 1.0, "centre_eV": null, "lower_mark_eV": null, "upper_mark_eV": -3.0}, "Se 4p": {"electrons_per_atom": 4.7, "centre_eV": -3.49, "lower_mark_eV": -5.3, "upper_mark_eV": -2.0}}, "shares_within_0.3_eV_of_the_valence_band_top_percent": {"Se 4p": 64, "In 5s": 29, "Sc 3d": 1, "Y 4d": 1, "In 5p": 1, "the rest": 3}, "shares_within_0.3_eV_of_the_conduction_band_bottom_percent": {"Sc 3d": 33, "Y 4d": 31, "In 5p": 17, "Se 4p": 9, "In 5s": 1, "the rest": 9}, "shares_of_the_highest_filled_state_percent": {"Se 4p": 67, "In 5s": 30, "In 5p": 1, "the rest": 2}, "shares_of_the_lowest_empty_state_percent": {"Y 4d": 43, "Sc 3d": 42, "Se 4p": 6, "In 5p": 3, "the rest": 6}}, "ground_state": {"method": "r²SCAN+rVV10", "program": "our DFT code", "energy_above_hull_meV_per_atom": 39, "magnetic_order": "none"}, "notes_on_the_results": {"notes": ["Part of Y 4d lies far down, among the s bands, which pull its lower mark down to −12.3 eV, and can pull its centre too, which comes out at −4.34 eV, so neither is given as a value.", "Part of Sc 3d lies far down, among the s bands, which pull its lower mark down to −9.0 eV, and can pull its centre too, which comes out at −3.40 eV, so neither is given as a value.", "Part of In 5p lies far down, among the s bands, which pull its lower mark down to −13.6 eV, and can pull its centre too, which comes out at −5.65 eV, so neither is given as a value.", "The remaining notes are on the crystal's structure and ground state.", "At its size, the gap in r²SCAN+rVV10 is typically 20 to 40% too narrow, by our tests, and can be under half the real one."]}, "run_times": {"this_property": ["Our DFT code, r²SCAN+rVV10 single point with density of states (12 atoms, 100 k-points, 800-point k-mesh for the density of states): 47 s on 16 vCPUs (AMD EPYC)."]}}